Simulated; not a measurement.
{"formula": "C13H16N4O3", "space_group": "P-1", "property": "effective masses", "method": {"name": "r²SCAN+rVV10 without spin–orbit coupling or phonons, as the bare bands' conductivity masses, averaged over each edge's carriers at 300 K", "program": "The DFT code and BoltzTraP2 26.3.1"}, "notes": ["A carrier's mass is the harmonic mean over directions.", "The distance to the next band is the least at one k-point, among the states within 0.1 eV of the edge.", "A density-of-states mass gives the effective density of states at 300 K, and can lie under the conductivity mass where a band isn't parabolic.", "Values are capped at 50 mₑ. A heavier mass is only rough, and the interpolation's noise can make it far too light.", "Coordinates of k are in the reciprocal axes of the conventional cell.", "The remaining notes are on the crystal's structure and ground state.", "In a crystal of molecules, the gap in r²SCAN+rVV10 was typically 35 to 45% narrower than by G₀W₀ in our tests."], "caution": "Some of these results are doubtful; see the notes after them.", "values": {"electron_mass_mₑ": 6.0, "electron_masses_by_direction_mₑ": {"along b": 2.2, "at 4° from the normal to the bc plane": 25, "normal to the ab plane": "over 50"}, "electron_density_of_states_mass_mₑ": 6.0, "effective_density_of_conduction_states_at_300_K_per_cm3": 3.7e+20, "conduction_bottom_at": "Γ", "distance_to_the_next_conduction_band_eV": 0.18, "hole_mass_mₑ": 27, "hole_masses_by_direction_mₑ": {"at 14° from a": 17, "at 10° from the normal to the ab plane": 28, "at 19° from the normal to the ac plane": "over 50"}, "hole_density_of_states_mass_mₑ": 12, "effective_density_of_valence_states_at_300_K_per_cm3": 1e+21, "valence_top_at": "zone-boundary point k = (0.5, 0.5, 0)", "distance_to_the_next_valence_band_eV": 0.02}, "structure": {"cell": {"a": 6.799, "b": 7.377, "c": 14.174, "alpha": 85.17, "beta": 84.68, "gamma": 64.65}, "sites": [["C", "2i", 0.0102, 0.2467, 0.3172], ["C", "2i", 0.0704, 0.1647, 0.1604], ["C", "2i", 0.1334, 0.3553, 0.3014], ["C", "2i", 0.1628, 0.4449, 0.3784], ["C", "2i", 0.1669, 0.6052, 0.177], ["C", "2i", 0.1955, 0.2715, 0.1365], ["C", "2i", 0.2433, 0.2479, 0.0394], ["C", "2i", 0.2488, 0.3814, 0.2067], ["C", "2i", 0.3395, 0.153, 0.6179], ["C", "2i", 0.3678, 0.3265, 0.9695], ["C", "2i", 0.4069, 0.9198, 0.751], ["C", "2i", 0.468, 0.795, 0.3883], ["C", "2i", 0.4991, 0.2979, 0.218], ["H", "2i", -0.0087, 0.6717, 0.1707], ["H", "2i", 0.1156, 0.6873, 0.5456], ["H", "2i", 0.1471, 0.0831, 0.9504], ["H", "2i", 0.1994, 0.8374, 0.6039], ["H", "2i", 0.2013, 0.6862, 0.2296], ["H", "2i", 0.2456, 0.6269, 0.1091], ["H", "2i", 0.2042, 0.2532, 0.6628], ["H", "2i", 0.2832, 0.1551, 0.5482], ["H", "2i", 0.2706, 0.4857, 0.9509], ["H", "2i", 0.3297, 0.9024, 0.4296], ["H", "2i", 0.4128, 0.244, 0.9048], ["H", "2i", 0.4159, 0.7941, 0.3178], ["H", "2i", 0.4191, 0.6861, 0.85], ["H", "2i", 0.4746, 0.6143, 0.7303], ["H", "2i", 0.4872, 0.3538, 0.5771], ["H", "2i", 0.5167, 0.3125, 0.9989], ["O", "2i", 0.0183, 0.8563, 0.7513], ["O", "2i", 0.3522, 0.0559, 0.8041], ["O", "2i", 0.4002, 0.9478, 0.6561], ["N", "2i", 0.0364, 0.081, 0.0886], ["N", "2i", 0.0915, 0.7775, 0.6005], ["N", "2i", 0.1464, 0.134, 0.015], ["N", "2i", 0.1941, 0.5214, 0.4402]], "relaxed_in": "r²SCAN+rVV10", "starting_structure": "a measured one from the Crystallography Open Database"}, "ground_state": {"method": "r²SCAN+rVV10", "program": "dft", "energy_above_hull_meV_per_atom": 218, "magnetic_order": "none"}, "notes_on_the_results": {"notes": ["Electrons, whose edge lies at Γ: 2.20 mₑ along b, 25.1 at 4° from the normal to the bc plane and 170 normal to the ab plane, with a harmonic mean of 6.01. Their density-of-states mass, with all bands and valleys, is 5.96 mₑ. At the edge's own wavevector, the next band lies 0.29 eV higher. Among the states within 0.1 eV of the edge, that vertical distance falls to about 0.18 eV.", "Holes, whose edge lies at the zone-boundary point k = (0.5, 0.5, 0): 16.9 mₑ at 14° from a, 28.3 at 10° from the normal to the ab plane and 62 at 19° from the normal to the ac plane, with a harmonic mean of 27.1. Their density-of-states mass, with all bands and valleys, is 12.0 mₑ. At the edge's own wavevector, the next band lies 0.15 eV lower. Among the states within 0.1 eV of the edge, that vertical distance falls to about 0.02 eV.", "HSE06 puts the conduction bottom at zone-boundary point k = (0, 0, 0.5), so the electrons' masses may differ from these.", "The remaining notes are on the crystal's structure and ground state.", "Its volume ends 6% smaller than in the measured structure from which it began. The calculation leaves out thermal and zero-point expansion."], "on_the_method": {"known_error": "We have no test on crystals of molecules or on bands as narrow as its electrons' and holes', whose masses depend strongly on the functional, and whose real carriers often hop as small polarons."}}, "run_times": {"this_property": ["r²SCAN+rVV10 single point with band energies, 5 runs (72 atoms, 18 k-points): from 16 s (bands at 1 k-point) to 97 s (bands at 320 k-points) on 16 vCPUs, summing to 5.1 min.", "BoltzTraP2, band interpolation and Boltzmann transport (72 atoms, 6 bands, 241 irreducible k-points): 3 s on 4 vCPUs (AMD EPYC).", "Together these used 82 vCPU-minutes."]}}